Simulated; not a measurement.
{"title": "Na dissolved in WC", "series": ["Guests in WC, between the sites", "Guests in WC, on the W site", "Na in conducting carbides, between the sites", "Na in conducting carbides, on a metal's site"], "method": "Plane-wave PAW DFT in our DFT code, in a neutral periodic cell of the ideal crystal, of fixed size, at 0 K, with no zero-point energy or spin–orbit coupling. The learned potential PET-OMat-S 1.0 proposed starting structures, and gives none of the values. r²SCAN relaxed them with quicker settings: a 2×2×2 k-mesh, a smearing of 0.2 eV, coarser grids, larger cores for a host's late metals, and plane waves that fade out around 390 eV. r²SCAN's energies are single points at those structures, on a 6×6×6 mesh (interpolated from a coarser one) with that cutoff at 390 eV and a search for lower electronic and magnetic states, and are extrapolated from a smearing of 0.1 eV to none. PBEsol, RPBE and optB86b-vdW gave single points on the coarse mesh, with spin only where r²SCAN has moments and with those structures stretched to each one's own lattice, and take r²SCAN's correction for the mesh.", "definitions": "A solution energy is that of putting one guest atom in the crystal, and is positive where that costs energy. The guest comes from body-centred cubic Na. A removed host atom goes to a reservoir at either of two limits. Each is where the host meets that pure element (body-centred cubic W; diamond) or, if that comes first, where the other element's vacancies cost nothing. Each method has its own limits, which are named as in r²SCAN. These are outer bounds, which ignore antisites, the host's other compounds and any that the guest would form. A relaxation volume is by how much the defect would swell the crystal at a fixed shape (which the bulk modulus also assumes), from the cell's pressure. The strain energy is roughly what that swelling would take off the solution energy, and hasn't been taken off. A route's highest saddle includes the making of any vacancy, and so is its activation energy in equilibrium, along its easiest direction. Routes and sites that aren't listed aren't compared, and may be lower.", "known_errors": "These solution energies haven't been checked against measurements. Interstitials' barriers in compounds haven't been checked against measurements. In compounds, activation energies were on average 51% off the measured ones, and 9 of 10 were too high. That misses our mark for the values. In tests, a final mesh 1.6 times as dense moved 9 solution energies by 0.03 eV on average (0.9% of their size, and 0.06 eV at most). Cells of twice the size moved 15 solution energies by 0.05 eV on average (1.4% of their size, and 0.19 eV at most). VASP in our DFT code's place moved 9 solution energies by 0.01 eV on average (0.3% of their size, and 0.03 eV at most).", "doubts": ["Some of these results are doubtful; see the notes after them."], "host": {"name": "WC", "structure": "WC type", "space_group": "P-6m2 (187)", "r²SCAN lattice constants, Å": [2.913, 2.913, 2.836], "r²SCAN bulk modulus, GPa": 404, "supercell": "128 sites, at least 11.34 Å from their images", "formation energy, eV per atom": {"r²SCAN": -0.23, "PBEsol": -0.25, "RPBE": -0.2, "optB86b-vdW": -0.25}, "r²SCAN mean Bader charges, e": {"W": 1.49, "C": -1.49}, "r²SCAN chemical potentials, in eV from the pure elements'": {"W-rich": {"W": 0.0, "C": -0.46}, "C-rich": {"W": -0.46, "C": 0.0}}}, "sites": {"on the W site": {"solution energy, eV": {"against pure W": {"r²SCAN": 6.42, "PBEsol": 6.7, "RPBE": 6.4, "optB86b-vdW": 6.39}, "W-rich": {"r²SCAN": 6.42, "PBEsol": 6.7, "RPBE": 6.4, "optB86b-vdW": 6.39}, "C-rich": {"r²SCAN": 5.96, "PBEsol": 6.21, "RPBE": 5.99, "optB86b-vdW": 5.9}}, "agreement": "r²SCAN, PBEsol, RPBE and optB86b-vdW put its value against pure W from 6.39 to 6.70 eV, a spread of 5% of r²SCAN's value.", "in r²SCAN": {"guest's nearest atoms' distances, Å": {"C": [2.33, 2.33, 2.33, 2.33, 2.33, 2.33], "W": [2.8, 2.8, 2.92, 2.92, 2.92, 2.92, 2.92, 2.92]}, "guest's Bader charge, e": 0.77, "guest's Bader volume, Å³": 5.9, "guest's moment, μB": 0.0, "relaxation volume, Å³": 2.6, "those distances in the perfect crystal, Å": {"C": [2.2, 2.2, 2.2, 2.2, 2.2, 2.2], "W": [2.84, 2.84]}, "guest's distance from the site, Å": 0.0, "largest move of a host atom, Å": 0.14, "strain energy of the fixed cell, eV": 0.01, "atoms around the guest (x y z from it, Å)": "C 1.56 -0.90 1.48; C 1.56 -0.90 -1.48; C 0.00 1.80 -1.48; C -1.56 -0.90 -1.48; C 0.00 1.80 1.48; C -1.56 -0.90 1.48; W 0.00 0.00 -2.80; W 0.00 0.00 2.80; W 1.44 2.54 0.00; W -1.44 2.54 0.00; W -1.48 -2.52 0.00; W -2.92 -0.02 0.00; W 2.92 -0.02 0.00; W 1.48 -2.52 0.00"}}, "added, as an interstitial": {"solution energy, eV": {"r²SCAN": 11.53, "PBEsol": 11.62, "RPBE": 11.7, "optB86b-vdW": 11.35}, "agreement": "r²SCAN, PBEsol, RPBE and optB86b-vdW put it from 11.35 to 11.70 eV, a spread of 3% of r²SCAN's value.", "in r²SCAN": {"form": "The guest lies off the sites, 1.68 Å from the nearest.", "guest's nearest atoms' distances, Å": {"C": [1.9, 1.9, 1.9], "W": [2.32, 2.32, 2.32, 2.32, 2.32, 2.32]}, "guest's Bader charge, e": 0.65, "guest's Bader volume, Å³": 4.2, "guest's moment, μB": 0.0, "relaxation volume, Å³": 13.6, "atoms around the guest (x y z from it, Å)": "C -1.65 0.95 0.00; C 1.65 0.95 0.00; C 0.00 -1.90 0.00; W 0.00 1.78 -1.48; W -1.54 -0.89 -1.48; W 1.54 -0.89 -1.48; W 0.00 1.78 1.48; W -1.54 -0.89 1.48; W 1.54 -0.89 1.48; C -1.47 0.85 -2.84; C 1.47 0.85 -2.84; C 0.00 -1.70 -2.84; C -1.47 0.85 2.84; C 0.00 -1.70 2.84; C 1.47 0.85 2.84; C 2.94 -1.70 0.00; C -2.94 -1.70 0.00; C 0.00 3.39 0.00", "strain energy of the fixed cell, eV": 0.17}}}, "compared": {"W-rich": {"lowest of these sites": {"r²SCAN": "W site", "PBEsol": "W site", "RPBE": "W site", "optB86b-vdW": "W site"}, "each route's highest saddle over the guest on its lowest site, eV": {"as an interstitial": {"r²SCAN": 6.85, "PBEsol": 6.65, "RPBE": 7.08, "optB86b-vdW": 6.89}, "by W vacancies": {"r²SCAN": 9.27, "PBEsol": 9.47, "RPBE": 8.75, "optB86b-vdW": 9.19}}, "lowest of these routes": {"r²SCAN": "as an interstitial", "PBEsol": "as an interstitial", "RPBE": "as an interstitial", "optB86b-vdW": "as an interstitial"}}, "C-rich": {"lowest of these sites": {"r²SCAN": "W site", "PBEsol": "W site", "RPBE": "W site", "optB86b-vdW": "W site"}, "each route's highest saddle over the guest on its lowest site, eV": {"as an interstitial": {"r²SCAN": 7.32, "PBEsol": 7.14, "RPBE": 7.49, "optB86b-vdW": 7.38}, "by W vacancies": {"r²SCAN": 8.8, "PBEsol": 8.98, "RPBE": 8.35, "optB86b-vdW": 8.7}}, "lowest of these routes": {"r²SCAN": "as an interstitial", "PBEsol": "as an interstitial", "RPBE": "as an interstitial", "optB86b-vdW": "as an interstitial"}}}, "notes_on_the_results": {"doubts": ["In r²SCAN the guest and a vacancy on the W sites still attract by 0.23 eV when 5.05 Å apart. If that comes from the cell's size, that site's solution, binding and activation energies are off by up to as much.", "The route by W vacancies has doubts, which its own record lists."]}, "run_times": ["r²SCAN relaxation of the perfect supercell, in our DFT code (128 atoms): 47 s on 16 vCPUs (AMD EPYC).", "r²SCAN single points at the full cutoff, on the fine mesh with a search for lower electronic states, and on the coarse mesh, in our DFT code, 5 runs (128 to 129 atoms): 577 to 1,121 s each on 16 vCPUs (AMD EPYC, Intel Xeon).", "single points in PBEsol, RPBE, optB86b-vdW, in our DFT code, 3 runs (128 to 129 atoms): 96 to 1,150 s each on 8 vCPUs (AMD EPYC, Intel Xeon).", "relaxations of a reference crystal or molecule in each functional, in our DFT code, 8 runs (1 to 8 atoms): 4 to 18 s each on 8 vCPUs (AMD EPYC).", "a search for single sites' forms with the learned potential PET-OMat-S 1.0, which only proposes structures (128 atoms): 81 s on 4 vCPUs (AMD EPYC).", "r²SCAN relaxations of one site, in our DFT code (128 atoms): 181 s on 8 vCPUs (Intel Xeon).", "a search for forms and paths with the learned potential PET-OMat-S 1.0, which only proposes structures (129 atoms): 816 s on 8 vCPUs (AMD EPYC).", "a stretch of the search for the lowest path, which is many r²SCAN relaxations and elastic bands, in our DFT code (129 atoms): 2,491 s on 16 vCPUs (Intel Xeon)."]}